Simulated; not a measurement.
{"formula": "Y8GeSe3S3", "space_group": "R-3m", "property": "relaxed structure and formation energy", "method": {"name": "r²SCAN", "program": "dft", "known_error": "On compounds other than oxides and halides in our tests, it missed measured formation enthalpies by 0.06 eV per atom and volumes by 1.6% on average. Its competing phases and elements may have used any of our builds. Put on one zero, their energies agreed within 0.13 meV per atom in nine of ten, but about one magnetic run in fifty ended in another state."}, "notes": ["A learned potential took the relaxation's first steps, and DFT finished it. No distortion of lower symmetry was looked for, except any that an order of spins or orbitals brings, so the crystal may be unstable against one.", "The hull is built from a list of measured and predicted phases of these elements, in the same method. Most of those were relaxed by a learned potential and then loosely by DFT, which in a few left the potential's cell as it was.", "In our tests the cohesive energies of 22 transition metals missed by 0.4 eV per atom on average, and a compound carries its elements' errors in proportion.", "The states at the Fermi level are averaged over about 0.1 eV.", "A label such as Y1 counts that element's sites, in the structure's order.", "The formation energy is relative to hcp Y (ferromagnetic in r²SCAN, unlike the real metal; the moments lower that metal by about 40 meV per Y atom), diamond Ge, trigonal Se and orthorhombic S₈.", "Our list of phases has no other structure of this formula, so none was compared."], "values": {"formation_energy_eV_per_atom": -1.897, "energy_above_hull_meV_per_atom": 16, "cohesive_energy_eV_per_atom": 5.45, "band_gap_eV": 0.0, "states_at_fermi_level_per_eV_per_atom": 0.37, "unenhanced_sommerfeld_coefficient_mJ_per_K2_per_mol_of_atoms": 0.87, "density_g_per_cm3": 5.13, "volume_Å3_per_atom": 24.1, "magnetic_order": "none", "dimensions_of_bonding": 3, "is_polar": false, "nearest_neighbours_Å": {"Y–S": 2.74, "Y–Ge": 2.81, "Y–Se": 2.89}, "neighbours": {"Y1": "3 S at 2.74 Å and 3 Se at 2.92 Å [YS₃Se₃ octahedron, angles 86 to 93°]", "Y2": "2 S at 2.76 Å, 1 Ge at 2.81 Å and 2 Se at 2.89 Å [YS₂Se₂, flat, with angles of 87, 90, 92 and 177°]", "Ge": "6 Y at 2.81 Å [octahedron]", "Se": "6 Y (4 at 2.89 and 2 at 2.92 Å)", "S": "6 Y (2 at 2.74 and 4 at 2.76 Å)"}, "shortest_distances_of_other_pairs_Å": {"Y–Y": 3.8}, "lowest_mixture_of_other_formulas": [{"formula": "Y4GeSe3", "space_group": "I4/mmm", "share_of_atoms": 0.533, "formation_energy_eV_per_atom": -1.881, "structure_is_from": "Alexandria"}, {"formula": "Y6S5", "space_group": "C2/m", "share_of_atoms": 0.44, "formation_energy_eV_per_atom": -2.068, "structure_is_from": "Alexandria"}, {"formula": "Y", "share_of_atoms": 0.027}], "energy_above_that_mixture_meV_per_atom": 16}, "structure": {"cell": {"a": 7.961, "c": 19.763}, "sites": [["Y", "6c", 0, 0, 0.2575], ["Y", "18h", 0.1642, 0.8358, 0.5878], ["Ge", "3a", 0, 0, 0], ["Se", "9d", 0.5, 0, 0.5], ["S", "9e", 0.5, 0, 0]], "relaxed_in": "r²SCAN", "before_relaxation": {"source": "a calculated one from the Alexandria database", "space_group": "R-3m", "cell": {"a": 7.976, "c": 19.825}, "sites": [["Y", "6c", 0, 0, 0.2576], ["Y", "18h", 0.1639, 0.8361, 0.5876], ["Ge", "3a", 0, 0, 0], ["Se", "9d", 0.5, 0, 0.5], ["S", "9e", 0.5, 0, 0]]}}, "notes_on_the_results": {"notes": ["Through its 3 Se and 3 S, Y1 shares edges with 12 Y, and corners with 6 Y (Y–S/Se–Y 180°). Through its 2 Se and 2 S, Y2 shares edges with 4 Y, and corners with 12 Y (Y–S/Se–Y 89 to 180°). That count leaves out Ge.", "No lower state came from starting with parallel spins."]}, "run_times": {"relaxation_and_ground_state": ["The learned potential PET-MAD, first guess at the structure, which DFT may not use (15 atoms): 11 s on 4 vCPUs (Intel Xeon).", "r²SCAN single point, 4 runs (15 atoms): from 15 s (98 k-points, light settings) to 35 s (98 k-points, spin-polarised, light settings) on 4 vCPUs (AMD EPYC), summing to 95 s.", "r²SCAN single point (15 atoms, 320 k-points): 10 s on 16 vCPUs (AMD EPYC).", "r²SCAN relaxation (15 atoms, 5×5×5 k-mesh, 5 steps): 13 s on 16 vCPUs (AMD EPYC).", "r²SCAN single point with band energies (15 atoms, 5×5×5 k-mesh, bands at 90 k-points): 17 s on 16 vCPUs (AMD EPYC).", "Together these used 18 vCPU-minutes."]}}